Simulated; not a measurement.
{"property": "migration barrier, by several methods", "host": "ZnTe", "host_structure": "zinc-blende", "defect": "interstitial Au", "charge": -1, "unpaired_electrons": 0, "definition": "The highest point of the lowest path that was found on which the guest can travel without end in at least one direction, counted from the defect's lowest form (a form is a relaxed local minimum), at a fixed charge and spin. As for diffusion in equilibrium, the path needn't pass through that form, though a guest that starts there has to get out of it first. The guest may take a host atom's site while that atom stays beside it (within 3.3 Å for the lowest form, unless the path has a lower one, and about 4.7 Å on the way, or 0.3 Å more in the larger cell). It leaves out the energy to form the defect, and any trapping at others. That path is r²SCAN's, for travel in all three dimensions. A rough first look in r²SCAN tried the charges +3, +1, 0 and −1, and set aside +3, for which it had no lowest form that held its carriers. This one was taken as the lowest of the rest over part of the gap. It needn't be the stable one at a given Fermi level.", "in_every_method": "The structures are r²SCAN's, in fixed supercells on the host's r²SCAN lattice, and the other methods' values are at those. A method shares the doubts of those that it builds on. There is no zero-point, thermal or spin–orbit term, and the two functionals have no added dispersion term. The values are for supercells with no spin polarisation, and a state with opposite moments on two parts of the defect can be lower. A charged cell has a uniform background, and no correction, which would nearly cancel in a barrier.", "check_against_measurements": "Only the two functionals were set against measurements of anything like this defect. The search can miss a lower form or path, which no later method would mend, and a measured barrier can include trapping or be along a harder direction.", "methods": [{"method": "r²SCAN", "program": "dft", "how": "Plane-wave PAW DFT, on the host's r²SCAN lattice, with the supercell fixed and all atoms free. Forms were relaxed from many starts and joined by climbing-image elastic bands, in r²SCAN at 420 eV, in 64 sites with 2×2×2 k-points. The search then went on from its low forms and hops in 128 sites with one mean-value k-point. In all it took 56 relaxations and 27 bands in r²SCAN. r²SCAN's barrier is from single points on the deciding structures, at 520 eV with 2×2×2 k-points. Those runs were made earlier, and aren't among the times below.", "known_error": "It missed 10 loosely measured barriers of interstitials, most in nitrides, by 0.43 eV on average (at worst 1.15 too low).", "barrier_eV": 0.55}, {"method": "HSE06", "program": "dft", "how": "r²SCAN's value, plus the change from r²SCAN to HSE06 in self-consistent single points, in 64 sites at 520 eV with 2×2×2 k-points.", "known_error": "With its own structures it did about as well as r²SCAN on those.", "barrier_eV": 0.49}, {"method": "RPA+ on r²SCAN's orbitals", "program": "dft", "how": "r²SCAN's value, plus the change from r²SCAN to exact exchange with random-phase correlation and a local short-range correction, evaluated once on r²SCAN's orbitals. That is for the whole cell of 64 sites at 500 eV, without the cores' correlation, at the one k-point (½, ½, 0).", "known_error": "It wasn't checked on this sort of defect, and was no nearer than r²SCAN to other guests' measured barriers. Another k-point moved its change by up to 0.24 eV in a test with a small gap, and by 0.03 or less in four others.", "barrier_eV": 0.48, "each_run_with_its_scf": ["48.2 minutes on 32 vCPUs, with 30 GiB", "49.3 minutes on 32 vCPUs, with 30 GiB"]}, {"method": "RPA+ on HSE06's orbitals", "program": "dft", "how": "HSE06's value, plus the change from HSE06 to exact exchange with random-phase correlation and a local short-range correction, evaluated once on HSE06's orbitals. That is for the whole cell of 64 sites at 500 eV, without the cores' correlation, at the one k-point (½, ½, 0).", "known_error": "It wasn't checked on this sort of defect, and was no nearer than r²SCAN to other guests' measured barriers. Other k-points moved its change by up to 0.05 eV in five hops in Si and Ge.", "barrier_eV": 0.49, "each_run_with_its_scf": ["58.7 minutes on 32 vCPUs, with 39 GiB", "58.3 minutes on 32 vCPUs, with 39 GiB"]}, {"method": "CCSD(T) embedded in RPA+", "program": "dft", "how": "The value in RPA+ on HSE06's orbitals, plus the change when coupled cluster with singles, doubles and perturbative triples replaces it for a region around the defect, in the same cell and at the same k-point. It keeps about 8 to 11 virtual natural orbitals for each occupied one, with an MP2 correction for more. The rest of the crystal stays in RPA+.", "known_error": "It wasn't checked on this sort of defect, and was no nearer than r²SCAN to other guests' measured barriers. A larger region or more virtual orbitals moved it by up to 0.03 eV in five simple closed-shell hops.", "why_null": "It wasn't run, since a region of whole shells, with all the nearest neighbours of the atoms that change, would have over about 48 occupied orbitals, the limit that was set for these machines' memory.", "barrier_eV": null}], "structures": {"about": "r²SCAN's places in the smaller cell, in Å, of the atoms near the change, at the minimum and then at the saddle, where like atoms are paired by nearness. The saddle needn't lie beside the minimum, so the arrows needn't show a single hop, and an atom's periodic image may be nearer to the guest than the place that is shown.", "unit_cell_ang": [[6.114, 0.0, 0.0], [0.0, 6.114, 0.0], [0.0, 0.0, 6.114]], "supercell_ang": [[0.0, 0.0, 12.228], [12.228, 0.0, 0.0], [0.0, 12.228, 0.0]], "atoms": ["Au 0.00 0.00 0.00 → 1.58 -1.34 -1.35", "Zn -1.49 -1.47 -1.49 → -1.39 -1.52 -1.54", "Zn 1.49 -1.47 1.49 → 1.59 -1.44 1.31", "Zn 1.47 1.50 -1.48 → 1.59 1.32 -1.46", "Zn -1.48 1.49 1.48 → -1.52 1.54 1.53", "Zn 4.65 -1.53 -1.55 → 4.36 -1.43 -1.44", "Te 0.00 -3.22 0.00 → -0.15 -3.22 0.13", "Te 0.00 0.02 -3.24 → -0.16 0.15 -3.23", "Te 3.24 0.02 0.00 → 3.38 0.34 0.32", "Te 3.05 -3.04 -3.05 → 3.12 -3.14 -3.16", "Zn 1.54 -1.53 -4.65 → 1.50 -1.50 -4.53", "Zn 1.54 -4.63 -1.55 → 1.50 -4.51 -1.52", "Te 0.00 0.01 3.24 → 0.03 -0.01 3.00", "Te -3.24 0.02 0.00 → -3.02 0.00 -0.02", "Te 0.00 3.25 0.00 → 0.03 3.02 -0.03"]}, "run_times": ["r²SCAN single point, in the DFT code, 2 runs (65 atoms): 33 to 34 s each on 16 vCPUs (AMD EPYC).", "HSE06 single point, in the DFT code, 2 runs (65 atoms): 238 to 279 s each on 16 vCPUs (AMD EPYC).", "RPA+ single point on r²SCAN's orbitals, in the DFT code, 2 runs (65 atoms): 2,894 to 2,958 s each on 32 vCPUs (AMD EPYC).", "RPA+ single point on HSE06's orbitals, in the DFT code, 2 runs (65 atoms): 3,500 to 3,524 s each on 32 vCPUs (AMD EPYC)."]}